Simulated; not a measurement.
{"formula": "CsTlAgI3", "space_group": "P2_1/m", "property": "electric field gradients and quadrupole couplings", "method": {"name": "r²SCAN+rVV10", "program": "dft", "known_error": "In our tests on 74 crystals, 83 quadrupole couplings of various elements lay typically 10% from the measured ones, and within 25% four times in five, though small ones can be far off."}, "notes": ["The gradients are for atoms at rest. Vzz is the tensor's principal value of largest size. A coupling is the size of eQVzz/h, for the isotope's tabulated quadrupole moment Q (Stone, IAEA, INDC(NDS)-0833, 2021). A site's number counts its element's sites in the structure's order.", "Spin–orbit coupling is left out, which can move the gradients at and beside Tl and I. In our tests it moved some heavy elements' by next to nothing, and Bi's in Bi₂Se₃ by over half.", "We haven't compared a gradient at Tl with measurement, so the known error doesn't cover it.", "The remaining notes are on the crystal's structure and ground state.", "r²SCAN+rVV10 puts Cu's and Ag's filled d levels too high, so such a compound's gap is typically 1 to 2 eV too narrow, and can close.", "With spin–orbit coupling a gap in r²SCAN+rVV10 is usually too narrow, so it needn't be nearer the real one than the gap without."], "caution": "The crystal's structure or ground state is in some doubt; see the notes after the results.", "values": {"sites": {"Cs": {"Vzz_1e21_V_per_m2": -3.13, "asymmetry": 0.31, "isotope": "133Cs", "quadrupole_coupling_size_MHz": 0.259, "highest_NQR_line_MHz": 0.055}, "Tl": {"Vzz_1e21_V_per_m2": -2.69, "asymmetry": 0.76}, "Ag": {"Vzz_1e21_V_per_m2": -1.45, "asymmetry": 0.64}, "I1": {"Vzz_1e21_V_per_m2": 17.6, "asymmetry": 0.28, "Vzz_axis": "along c (towards a neighbouring Ag)", "isotope": "127I", "quadrupole_coupling_size_MHz": 293, "highest_NQR_line_MHz": 86.4}, "I2": {"Vzz_1e21_V_per_m2": 5.74, "asymmetry": 0.18, "Vzz_axis": "at 49° to its shortest bond (to Tl)", "isotope": "127I", "quadrupole_coupling_size_MHz": 95.4, "highest_NQR_line_MHz": 28.4}, "I3": {"Vzz_1e21_V_per_m2": -19.9, "asymmetry": 0.19, "Vzz_axis": "at 72° to its shortest bond (to Ag)", "isotope": "127I", "quadrupole_coupling_size_MHz": 331, "highest_NQR_line_MHz": 98.5}}}, "structure": {"cell": {"a": 10.588, "b": 4.747, "c": 10.659, "beta": 106.8}, "sites": [["Cs", "2e", 0.2004, 0.25, 0.2427], ["Tl", "2e", 0.6557, 0.25, 0.1228], ["Ag", "2e", 0.0745, 0.25, 0.5927], ["I", "2e", 0.0964, 0.25, 0.8642], ["I", "2e", 0.534, 0.25, 0.7871], ["I", "2e", 0.7942, 0.25, 0.4662]], "relaxed_in": "r²SCAN+rVV10", "starting_structure": "a calculated one from the Alexandria database"}, "ground_state": {"method": "r²SCAN+rVV10", "program": "dft", "energy_above_hull_meV_per_atom": 36, "magnetic_order": "none"}, "notes_on_the_results": {"notes": ["By Löwdin's projections, I1's p orbital along the axis of Vzz holds 1.76 electrons, and the two across it 1.79 each on average; I2's p orbital along the axis of Vzz holds 1.74 electrons, and the two across it 1.79 each on average; I3's p orbital along the axis of Vzz holds 1.81 electrons, and the two across it 1.77 each on average. These counts move charge from anions to cations, so they compare only between sites with like neighbours, and to about 0.03 electron. In our tests an imbalance of under 0.2 electron followed the gradient poorly.", "The remaining notes are on the crystal's structure and ground state.", "The crystal's relaxation moved far from the starting structure."]}, "run_times": {"this_property": ["r²SCAN+rVV10 single point with electric field gradients (12 atoms, 72 k-points): 24 s on 16 vCPUs (Intel Xeon).", "r²SCAN+rVV10 single point (12 atoms, 72 k-points): 19 s on 16 vCPUs (Intel Xeon).", "Together these used 11 vCPU-minutes."]}}